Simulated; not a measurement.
{"formula": "Sc5As4Te", "space_group": "Immm", "property": "pair of antisites", "of": {"defect": "As and Te on each other's sites", "charge": 0}, "method": {"name": "r²SCAN supercell, relaxed in a fixed cell", "program": "dft", "known_error": "It wasn't checked against measurement; in our tests larger cells changed it by up to 0.52 eV, and may change it by more where the two atoms aren't neighbours or leave their sites."}, "notes": ["Two nearby atoms of unlike elements, from among As, Sc and Te, were exchanged in a supercell of 50 atoms that repeats every 9.6 Å, and all atoms were relaxed in the fixed cell.", "An element's sites are numbered in the order in which the structure lists them.", "The values leave out spin–orbit coupling."], "structure": {"cell": {"a": 3.915, "b": 5.574, "c": 19.673}, "sites": [["Sc", "2a", 0, 0, 0], ["Sc", "4i", 0, 0, 0.1982], ["Sc", "4i", 0, 0, 0.3873], ["As", "4j", 0.5, 0, 0.0997], ["As", "4j", 0.5, 0, 0.2963], ["Te", "2d", 0.5, 0, 0.5]], "relaxed_in": "r²SCAN", "starting_structure": "a calculated one from the Alexandria database"}, "values": {"energy_to_exchange_two_nearby_atoms_eV": -0.29}, "ground_state": {"method": "r²SCAN", "program": "dft", "energy_above_hull_meV_per_atom": 31, "magnetic_order": "none"}, "notes_on_the_results": {"notes": ["The cheapest pair that stays exchanged is As1–Te (3.93 Å), whose exchange takes −0.29 eV. Since that is below zero, the crystal is lower with some atoms exchanged than in this order.", "The mean distance to the atoms that were nearest to each site goes from 2.77 to 2.94 Å with Te on As1's site (6 Sc) and from 2.90 to 2.75 Å with As on Te's site (6 Sc, which end at 2.63 to 2.82 Å).", "A learned potential (PET-OMat) gave DFT its first guesses, and found no other low minimum by pushing the atoms around this pair, leaving aside any in which it goes back. Also relaxed: As2–Te (4.01 Å), 0.30 eV higher; As2–Sc3 (4.56 Å), 9.92 eV higher; As1–Sc1 (6.19 Å) from its first guess, 10.04 eV higher; As1–Sc1 (6.22 Å) from its first guess, 10.06 eV higher; As1–Sc1 (6.22 Å) from a pushed guess, 10.08 eV higher; As1–Sc1 (6.19 Å) from a pushed guess, 10.26 eV higher; As1–Sc2 (4.86 Å) from its first guess, 10.27 eV higher; As1–Sc2 (4.86 Å) from a pushed guess, 10.59 eV higher. Part of that comparison is only on the relaxation's coarser k-points. Sc1–Te (2.79 Å), As2–Sc3 (2.65 Å), Sc3–Te (2.96 Å), As2–Sc2 (2.75 Å), As1–Sc1 (2.77 Å) and As1–Sc2 (2.75 Å) don't count, since on relaxing one of the two atoms goes back to its own site. Further pairs were relaxed only with that potential, which puts As1–Sc3 (2.80 Å), As2–Sc2 (2.79 Å), As2–Sc1 (4.88 Å) and 2 more higher, though it can misrank them, but can't rule out Sc3–Te (6.31 Å) and Sc3–Te (6.28 Å)."]}, "run_times": {"this_property": ["The learned potential PET-OMat, relaxations of a supercell with an antisite pair, 2 runs (50 atoms): 59 s (12 defect positions) and 74 s (7 defect positions) on 16 vCPUs (AMD EPYC).", "r²SCAN relaxation in a fixed cell, 21 runs (50 atoms, 18 k-points): from 48 s (4 steps) to 9.4 min (spin-polarised, 7 steps) on 16 vCPUs, summing to 70 min.", "r²SCAN relaxation in a fixed cell, 6 runs (50 atoms, 18 k-points): from 5 s (4 steps) to 11 s (21 steps) on one H100 GPU, summing to 53 s.", "r²SCAN single point, 21 runs: from 53 s (10 atoms, 90 k-points) to 16 min (50 atoms, 18 k-points, spin-polarised) on 4 vCPUs, summing to 2.7 h.", "r²SCAN single point, 4 runs (50 atoms, 18 k-points, spin-polarised): 5 to 7 s each on one H100 GPU, summing to 26 s.", "r²SCAN single point, 8 runs (50 atoms): from 86 s (18 k-points, spin-polarised) to 16 min (144 k-points, spin-polarised) on 16 vCPUs, summing to 58 min.", "Together these used 45 vCPU-hours and 79 s of an H100.", "Its runs, timed or not, include those on the perfect crystal."]}}